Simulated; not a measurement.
{"formula": "NaZnAs", "space_group": "P4/nmm", "property": "lattice thermal conductivity", "of": {"temperature_K": 300}, "method": {"name": "the phonons' Boltzmann equation with three-phonon, four-phonon and isotope scattering, and wave-like tunnelling between branches, on forces from r²SCAN", "program": "The DFT code, phono3py 4.13 and FourPhonon 1.3, with our own scripts for the force constants", "known_error": "In our test of r²SCAN near 300 K on 44 crystals that are bonded in three dimensions, it lay typically 13% above single crystals' measured values and 50% above polycrystals', and one in ten was off by a factor of 2."}, "notes": ["The crystal is taken as perfectly ordered, and any mixing of its elements on one kind of site, as in a solid solution, would usually lower the conductivity, and greatly if their masses differ widely.", "The conductivity is a mean over directions, for the perfect lattice as it is at 0 K, whether or not that survives to this temperature.", "The force constants were fitted to the forces in 108 randomly displaced supercells, with Born charges found by perturbation theory with r²SCAN.", "The strongest bonds set the cubic forces' share, which says little of a loosely held atom.", "The carriers' medians are weighted by the heat that each mode carries, and that of the free path needn't be the product of the other two. These medians follow whichever modes still carry the heat, so more scattering can raise them.", "Branches are counted from the lowest at each wavevector.", "The phonons' mesh has 2,025 wavevectors, and a listed mode's share of the heat is that of all its equivalent wavevectors together. The modes nearest Γ also stand for the longer waves that the mesh misses, so their shares, and those of the lowest frequencies, depend on the mesh.", "Tunnelling between branches is in the conductivity, and is left out of the shares of the heat and of the medians.", "Wavevectors q are in the reciprocal axes of the conventional cell."], "values": {"conductivity_W_per_m_K": 2.6, "conductivity_by_axis_W_per_m_K": {"a": 3.1, "b": 3.1, "c": 1.7}, "isotopically_pure_conductivity_W_per_m_K": 2.7, "conductivity_in_100_nm_grains_W_per_m_K": 2.2, "conductivity_by_axis_within_one_100_nm_grain_W_per_m_K": {"a": 2.6, "b": 2.6, "c": 1.3}, "frequency_below_which_heat_is_carried_in_100_nm_grains_cm-1": {"50%": 72, "90%": 157}, "percent_of_heat_by_the_lowest_three_branches_in_100_nm_grains": 64, "lattice_thermal_diffusivity_mm2_per_s": 1.3, "isochoric_heat_capacity_MJ_per_m3_K": 1.97, "heat_carriers": {"median_free_path_nm": 7.9, "median_speed_km_per_s": 2.1, "median_lifetime_ps": 4.2, "percent_of_heat_capacity_that_carries_half_the_heat": 3.5}, "frequency_below_which_heat_is_carried_cm-1": {"50%": 63, "90%": 152}, "percent_of_heat_by_frequency_cm-1": {"0 to 20": 10, "20 to 40": 21, "40 to 60": 16, "60 to 80": 19, "80 to 100": 15, "100 to 120": 4, "120 to 140": 3, "140 to 160": 4, "160 to 180": 6, "over 180": 2}, "percent_of_heat_by_branch": {"1": 19, "2": 25, "3": 26, "4": 10, "5": 5, "6": 1, "7 to 18": 15}, "modes_that_carry_the_most_heat": [{"branch": 3, "at": "q = (1/15, 0, 0)", "equivalent_wavevectors": 4, "frequency_cm-1": 25, "speed_km_per_s": 4.5, "lifetime_ps": 32, "percent_of_heat": 3.3}, {"branch": 2, "at": "q = (1/15, 0, 0)", "equivalent_wavevectors": 4, "frequency_cm-1": 12, "speed_km_per_s": 2.3, "lifetime_ps": 100, "percent_of_heat": 2.8}, {"branch": 3, "at": "q = (1/15, 0, 1/9)", "equivalent_wavevectors": 8, "frequency_cm-1": 31, "speed_km_per_s": 4.0, "lifetime_ps": 17, "percent_of_heat": 2.4}, {"branch": 2, "at": "q = (1/15, 0, 1/9)", "equivalent_wavevectors": 8, "frequency_cm-1": 19, "speed_km_per_s": 2.5, "lifetime_ps": 34, "percent_of_heat": 1.9}, {"branch": 2, "at": "q = (0, 0, 1/9)", "equivalent_wavevectors": 2, "frequency_cm-1": 13, "speed_km_per_s": 2.3, "lifetime_ps": 92, "percent_of_heat": 1.2}, {"branch": 1, "at": "q = (0, 0, 1/9)", "equivalent_wavevectors": 2, "frequency_cm-1": 13, "speed_km_per_s": 2.3, "lifetime_ps": 92, "percent_of_heat": 1.2}, {"branch": 3, "at": "q = (0, 0, 1/9)", "equivalent_wavevectors": 2, "frequency_cm-1": 20, "speed_km_per_s": 3.8, "lifetime_ps": 32, "percent_of_heat": 1.2}, {"branch": 3, "at": "q = (1/15, 1/15, 1/9)", "equivalent_wavevectors": 8, "frequency_cm-1": 36, "speed_km_per_s": 3.6, "lifetime_ps": 11, "percent_of_heat": 1.1}], "heat_capacity_weighted_anharmonic_linewidth_percent_of_frequency": 2.7, "cubic_forces_at_classical_thermal_displacements_percent_of_harmonic": 24, "four_phonon_percent_of_heat_carrying_phonons_scattering": 11, "tunnelling_percent_of_conductivity": 6}, "structure": {"origin_choice": 2, "cell": {"a": 4.141, "c": 7.053}, "sites": [["Na", "2c", 0.25, 0.25, 0.3512], ["Zn", "2a", 0.75, 0.25, 0], ["As", "2c", 0.25, 0.25, 0.7829]], "relaxed_in": "r²SCAN", "starting_structure": "a calculated one from the Materials Project"}, "ground_state": {"method": "r²SCAN", "program": "dft", "energy_above_hull_meV_per_atom": 0, "magnetic_order": "none"}, "notes_on_the_results": {"notes": ["The conductivity would be 13% higher without four-phonon scattering, and 1% lower in the relaxation-time approximation.", "Our own correction for the longest sound waves, which phono3py's mesh samples poorly, gives 8% of the conductivity.", "The grains' walls are taken to scatter every phonon. The conductivity in grains includes 0.17 W/(m K) of tunnelling, which was calculated again with the walls' scattering added to the modes' widths. The values by axis within one grain include tunnelling.", "Tunnelling isn't calculated again for the mean values without four-phonon scattering and with one isotope of each element, but is held at 0.17 W/(m K).", "By the fitted force constants, the lowest optical mode at Γ is 74 cm⁻¹, moving the atoms mostly perpendicular to c, with 66% of its kinetic energy on As and 26% on Zn; and the lowest mode of the waves that double the cell, at Z, is 35 cm⁻¹, moving the atoms mostly perpendicular to c, with 51% of its kinetic energy on Zn and 44% on As. Under 40 cm⁻¹ the fit can be off by tens of cm⁻¹, and can hide a weak instability. A mode can be low because its atoms are heavy, so these shares needn't show which atom is held most loosely.", "A separate calculation of its harmonic spectrum, by frozen waves, found no imaginary mode at its own wavevectors.", "The remaining notes are on the crystal's structure and ground state.", "At its size, the gap in r²SCAN is typically 20 to 40% too narrow, by our tests, and can be under half the real one."]}, "run_times": {"this_property": ["Drawing of randomly displaced supercells: 1 s on 4 vCPUs (AMD EPYC).", "r²SCAN single point, 106 runs: from 7 s (18 atoms, 12 k-points) to 23 s (30 atoms, 12 k-points) on 4 vCPUs (AMD EPYC), summing to 26 min.", "r²SCAN single point, 6 runs: from 8 s (18 atoms, 48 k-points) to 14 s (30 atoms, 3×3×3 k-mesh) on 16 vCPUs (AMD EPYC), summing to 63 s.", "r²SCAN DFPT permittivity and Born charges with their ground state (6 atoms, 192 k-points, 1,792-point k-mesh for the density and further k-points of its own for the field's response): 2.3 min on 4 vCPUs (AMD EPYC).", "phono3py and FourPhonon, phonon Boltzmann transport with three-phonon scattering and randomly sampled four-phonon processes, after a fit of force constants to given forces (6 atoms, 2,025 three-phonon q-points): 3.8 min on 16 vCPUs (AMD EPYC).", "Together these used 3.2 vCPU-hours."]}}